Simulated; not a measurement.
{"formula": "Nb2SnC", "space_group": "P6_3/mmc", "property": "relaxed structure and ground state", "method": {"name": "LDA", "program": "dft", "in_general": "The crystal is relaxed with density functional theory in a plane-wave PAW code, using LDA, the local density approximation, with spin. DFT starts from a learned potential's guess (PET-MAD or PET-OMat) where that lies near the starting structure, and from the starting structure too where the guess goes far. A few collinear magnetic orders are tried wherever a moment survives, and the relaxation keeps the starting symmetry unless such an order lowers it. All this is at 0 K, for perfectly ordered crystals, without zero-point energy, spin–orbit coupling, a Hubbard U or long-range dispersion forces.", "caveats": ["Its PAW files were made for PBE, and in tests two programs' LDA formation energies typically differed by 0.01 eV per atom, and by 0.02 in oxides."]}, "values": {"volume_Å3_per_atom": 15.26, "density_g_per_cm3": 8.61, "formation_energy_eV_per_atom": -0.528, "band_gap_eV": 0.0, "magnetic_order": "none"}, "structure": {"cell": {"a": 3.213, "c": 13.647}, "sites": [["Nb", "4f", "1/3", "2/3", 0.5831], ["Sn", "2c", "1/3", "2/3", 0.25], ["C", "2a", 0, 0, 0]], "relaxed_in": "LDA", "starting_structure": "a calculated one from the Materials Project", "before_relaxation": {"space_group": "P6_3/mmc", "cell": {"a": 3.283, "c": 13.769}, "sites": [["Nb", "4f", "1/3", "2/3", 0.5833], ["Sn", "2c", "1/3", "2/3", 0.25], ["C", "2a", 0, 0, 0]]}}, "notes_on_the_results": {"notes": ["Relaxed Nb₂SnC: space group P6_3/mmc, 8 atoms in the primitive cell, 15.26 Å³ per atom, 8.61 g/cm³", "Neighbours: Nb has 3 C at 2.17 Å, 9 Nb (3 at 2.93 and 6 at 3.21 Å) and 3 Sn at 2.94 Å. Sn has 6 Nb at 2.94 Å and 6 Sn at 3.21 Å [anticuboctahedron]. C has 6 Nb at 2.17 Å [CNb₆ octahedron, angles 85 to 95°].", "Formation energy: −0.528 eV per atom, from bcc Nb (space group Im-3m), white Sn (space group I4_1/amd; LDA puts this form 18 meV per atom lower than grey Sn) and graphite (space group P6_3/mmc).", "Magnetism: no moments. No lower state came from starting with parallel spins.", "Band gap (LDA): none, so it is a metal. The density of states at the Fermi level, averaged over about 0.1 eV, is 0.42 per eV per atom."]}, "run_times": {"this_calculation": ["LDA single point, 5 runs (8 atoms): from 3 s (363 k-points, light settings) to 7 s (363 k-points, spin-polarised, light settings) on 4 vCPUs, summing to 24 s.", "LDA relaxation, 2 runs (8 atoms, 4 steps): 5 s (432 k-points) and 8 s (900 k-points) on 4 vCPUs (AMD EPYC).", "LDA single point with band energies (8 atoms, 432 k-points, bands at 150 k-points): 7 s on 4 vCPUs (AMD EPYC).", "Together these used 2.9 vCPU-minutes."]}}